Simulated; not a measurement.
{"series": "Responses to fields and strains: AlN with 4 X on cation sites and 4 Lu on cation sites, in a cell of 48 formula units, stress-free", "what_changes": "the element X", "about": "These values are gathered from the members' own records, and the series may have further members that aren't given here. A pair of members is compared in the methods that have both. The methods disagree on it if two put it in opposite orders, each by more than any stated margin, and it's otherwise too close to tell if one is within that margin. Signs are counted likewise. A percentage is null where the mean size is within the margin. Agreement between methods doesn't show that they're right.", "quantities": [{"quantity": "the wurtzite phase's static permittivity along c", "methods_and_checks": ["DFT, for one domain at 0 K, from structures that the learned potential PET-MAD proposed. Each functional has its own relaxations. Against measurements, the static permittivity of stress-free cells in r²SCAN+rVV10 had errors of −35 to +15% (9 values) in AlN and its alloys."], "members": [{"member": "B", "r²SCAN+rVV10": 10.52, "r²SCAN": 10.59, "PBEsol": 11.09, "LDA": 10.79, "HSE06": 10.41}, {"member": "In", "r²SCAN+rVV10": 10.17, "r²SCAN": 10.21, "PBEsol": 10.85, "LDA": 10.55, "HSE06": 10.13}, {"member": "Ga", "r²SCAN+rVV10": 9.87, "r²SCAN": 9.9, "PBEsol": 10.53, "LDA": 10.25, "HSE06": 9.85}], "agreement": {"margin": 0.05, "all methods": {"on_each_member's_sign": {"agree": 3, "disagree": 0}, "on_each_pair's_order": {"agree": 3, "disagree": 0}}, "r²SCAN against r²SCAN+rVV10": {"on_each_member's_sign": {"agree": 3, "disagree": 0}, "on_each_pair's_order": {"agree": 3, "disagree": 0}, "mean_difference": 0.0467, "mean_absolute_difference_as_percent_of_the_mean_size": 0.5, "mean_absolute_difference_in_changes_between_members_as_percent_of_their_mean_size": 6.2}, "PBEsol against r²SCAN+rVV10": {"on_each_member's_sign": {"agree": 3, "disagree": 0}, "on_each_pair's_order": {"agree": 3, "disagree": 0}, "mean_difference": 0.637, "mean_absolute_difference_as_percent_of_the_mean_size": 6.3, "mean_absolute_difference_in_changes_between_members_as_percent_of_their_mean_size": 16.9}, "LDA against r²SCAN+rVV10": {"on_each_member's_sign": {"agree": 3, "disagree": 0}, "on_each_pair's_order": {"agree": 3, "disagree": 0}, "mean_difference": 0.343, "mean_absolute_difference_as_percent_of_the_mean_size": 3.4, "mean_absolute_difference_in_changes_between_members_as_percent_of_their_mean_size": 16.9}, "HSE06 against r²SCAN+rVV10": {"on_each_member's_sign": {"agree": 3, "disagree": 0}, "on_each_pair's_order": {"agree": 3, "disagree": 0}, "mean_difference": -0.0567, "mean_absolute_difference_as_percent_of_the_mean_size": 0.6, "mean_absolute_difference_in_changes_between_members_as_percent_of_their_mean_size": 13.8}}}, {"quantity": "the wurtzite phase's e33, in C/m²", "methods_and_checks": ["DFT, for one domain at 0 K, from structures that the learned potential PET-MAD proposed. Each functional has its own relaxations. Against measurements, the constants e of stress-free cells in r²SCAN+rVV10 had errors of −13 to +24% (14 values) in AlN and its alloys."], "members": [{"member": "B", "r²SCAN+rVV10": 1.6, "r²SCAN": 1.54, "PBEsol": 1.67, "LDA": 1.74, "HSE06": 1.62}, {"member": "In", "r²SCAN+rVV10": 1.56, "r²SCAN": 1.51, "PBEsol": 1.61, "LDA": 1.67, "HSE06": 1.57}, {"member": "Ga", "r²SCAN+rVV10": 1.55, "r²SCAN": 1.5, "PBEsol": 1.61, "LDA": 1.67, "HSE06": 1.57}], "agreement": {"margin": 0.015, "all methods": {"on_each_member's_sign": {"agree": 3, "disagree": 0}, "on_each_pair's_order": {"agree": 2, "disagree": 0, "too_close_to_tell": 1}}, "r²SCAN against r²SCAN+rVV10": {"on_each_member's_sign": {"agree": 3, "disagree": 0}, "on_each_pair's_order": {"agree": 2, "disagree": 0, "too_close_to_tell": 1}, "mean_difference": -0.0533, "mean_absolute_difference_as_percent_of_the_mean_size": 3.4, "mean_absolute_difference_in_changes_between_members_as_percent_of_their_mean_size": 20.0}, "PBEsol against r²SCAN+rVV10": {"on_each_member's_sign": {"agree": 3, "disagree": 0}, "on_each_pair's_order": {"agree": 2, "disagree": 0, "too_close_to_tell": 1}, "mean_difference": 0.06, "mean_absolute_difference_as_percent_of_the_mean_size": 3.8, "mean_absolute_difference_in_changes_between_members_as_percent_of_their_mean_size": 40.0}, "LDA against r²SCAN+rVV10": {"on_each_member's_sign": {"agree": 3, "disagree": 0}, "on_each_pair's_order": {"agree": 2, "disagree": 0, "too_close_to_tell": 1}, "mean_difference": 0.123, "mean_absolute_difference_as_percent_of_the_mean_size": 7.9, "mean_absolute_difference_in_changes_between_members_as_percent_of_their_mean_size": 60.0}, "HSE06 against r²SCAN+rVV10": {"on_each_member's_sign": {"agree": 3, "disagree": 0}, "on_each_pair's_order": {"agree": 2, "disagree": 0, "too_close_to_tell": 1}, "mean_difference": 0.0167, "mean_absolute_difference_as_percent_of_the_mean_size": 1.1, "mean_absolute_difference_in_changes_between_members_as_percent_of_their_mean_size": 20.0}}}, {"quantity": "the wurtzite phase's d33 with its plane clamped, in pm/V", "methods_and_checks": ["DFT, for one domain at 0 K, from structures that the learned potential PET-MAD proposed. Each functional has its own relaxations. Against measurements, the constants d of stress-free cells in r²SCAN+rVV10 had errors of −22 to +28% (9 values) in AlN and its alloys."], "members": [{"member": "B", "r²SCAN+rVV10": 4.68, "r²SCAN": 4.54, "PBEsol": 5.28, "LDA": 5.26, "HSE06": 4.78}, {"member": "In", "r²SCAN+rVV10": 4.75, "r²SCAN": 4.61, "PBEsol": 5.28, "LDA": 5.23, "HSE06": 4.82}, {"member": "Ga", "r²SCAN+rVV10": 4.56, "r²SCAN": 4.42, "PBEsol": 5.13, "LDA": 5.08, "HSE06": 4.69}], "agreement": {"margin": 0.05, "all methods": {"on_each_member's_sign": {"agree": 3, "disagree": 0}, "on_each_pair's_order": {"agree": 2, "disagree": 0, "too_close_to_tell": 1}}, "r²SCAN against r²SCAN+rVV10": {"on_each_member's_sign": {"agree": 3, "disagree": 0}, "on_each_pair's_order": {"agree": 3, "disagree": 0}, "mean_difference": -0.14, "mean_absolute_difference_as_percent_of_the_mean_size": 3.0, "mean_absolute_difference_in_changes_between_members_as_percent_of_their_mean_size": 0.0}, "PBEsol against r²SCAN+rVV10": {"on_each_member's_sign": {"agree": 3, "disagree": 0}, "on_each_pair's_order": {"agree": 2, "disagree": 0, "too_close_to_tell": 1}, "mean_difference": 0.567, "mean_absolute_difference_as_percent_of_the_mean_size": 12.2, "mean_absolute_difference_in_changes_between_members_as_percent_of_their_mean_size": 36.8}, "LDA against r²SCAN+rVV10": {"on_each_member's_sign": {"agree": 3, "disagree": 0}, "on_each_pair's_order": {"agree": 2, "disagree": 0, "too_close_to_tell": 1}, "mean_difference": 0.527, "mean_absolute_difference_as_percent_of_the_mean_size": 11.3, "mean_absolute_difference_in_changes_between_members_as_percent_of_their_mean_size": 52.6}, "HSE06 against r²SCAN+rVV10": {"on_each_member's_sign": {"agree": 3, "disagree": 0}, "on_each_pair's_order": {"agree": 2, "disagree": 0, "too_close_to_tell": 1}, "mean_difference": 0.1, "mean_absolute_difference_as_percent_of_the_mean_size": 2.1, "mean_absolute_difference_in_changes_between_members_as_percent_of_their_mean_size": 31.6}}}, {"quantity": "the wurtzite phase's thickness coupling kt², in %", "methods_and_checks": ["DFT, for one domain at 0 K, from structures that the learned potential PET-MAD proposed. Each functional has its own relaxations. Against measurements, the coupling of stress-free cells in r²SCAN+rVV10 had errors of −4 to +94% (7 values) in AlN and its alloys."], "members": [{"member": "B", "r²SCAN+rVV10": 7.4, "r²SCAN": 7.0, "PBEsol": 8.3, "LDA": 8.8, "HSE06": 7.7}, {"member": "In", "r²SCAN+rVV10": 7.6, "r²SCAN": 7.1, "PBEsol": 8.1, "LDA": 8.6, "HSE06": 7.8}, {"member": "Ga", "r²SCAN+rVV10": 7.5, "r²SCAN": 7.0, "PBEsol": 8.1, "LDA": 8.5, "HSE06": 7.8}], "agreement": {"margin": 0.15, "all methods": {"on_each_member's_sign": {"agree": 3, "disagree": 0}, "on_each_pair's_order": {"agree": 0, "disagree": 1, "too_close_to_tell": 2}}, "r²SCAN against r²SCAN+rVV10": {"on_each_member's_sign": {"agree": 3, "disagree": 0}, "on_each_pair's_order": {"agree": 0, "disagree": 0, "too_close_to_tell": 3}, "mean_difference": -0.467, "mean_absolute_difference_as_percent_of_the_mean_size": 6.2, "mean_absolute_difference_in_changes_between_members_as_percent_of_their_mean_size": null}, "PBEsol against r²SCAN+rVV10": {"on_each_member's_sign": {"agree": 3, "disagree": 0}, "on_each_pair's_order": {"agree": 0, "disagree": 1, "too_close_to_tell": 2}, "mean_difference": 0.667, "mean_absolute_difference_as_percent_of_the_mean_size": 8.9, "mean_absolute_difference_in_changes_between_members_as_percent_of_their_mean_size": null}, "LDA against r²SCAN+rVV10": {"on_each_member's_sign": {"agree": 3, "disagree": 0}, "on_each_pair's_order": {"agree": 0, "disagree": 1, "too_close_to_tell": 2}, "mean_difference": 1.13, "mean_absolute_difference_as_percent_of_the_mean_size": 15.1, "mean_absolute_difference_in_changes_between_members_as_percent_of_their_mean_size": null}, "HSE06 against r²SCAN+rVV10": {"on_each_member's_sign": {"agree": 3, "disagree": 0}, "on_each_pair's_order": {"agree": 0, "disagree": 0, "too_close_to_tell": 3}, "mean_difference": 0.267, "mean_absolute_difference_as_percent_of_the_mean_size": 3.6, "mean_absolute_difference_in_changes_between_members_as_percent_of_their_mean_size": null}}}, {"quantity": "the wurtzite phase's C33, in GPa", "methods_and_checks": ["DFT, for one domain at 0 K, from structures that the learned potential PET-MAD proposed. Each functional has its own relaxations. Against measurements, the stiffness of stress-free cells in r²SCAN+rVV10 had errors of −16 to +14% (19 values) in AlN and its alloys."], "members": [{"member": "B", "r²SCAN+rVV10": 341.0, "r²SCAN": 340.0, "PBEsol": 317.0, "LDA": 332.0, "HSE06": 338.0}, {"member": "In", "r²SCAN+rVV10": 329.0, "r²SCAN": 328.0, "PBEsol": 305.0, "LDA": 320.0, "HSE06": 326.0}, {"member": "Ga", "r²SCAN+rVV10": 339.0, "r²SCAN": 339.0, "PBEsol": 313.0, "LDA": 328.0, "HSE06": 335.0}], "agreement": {"margin": 1.5, "all methods": {"on_each_member's_sign": {"agree": 3, "disagree": 0}, "on_each_pair's_order": {"agree": 2, "disagree": 0, "too_close_to_tell": 1}}, "r²SCAN against r²SCAN+rVV10": {"on_each_member's_sign": {"agree": 3, "disagree": 0}, "on_each_pair's_order": {"agree": 2, "disagree": 0, "too_close_to_tell": 1}, "mean_difference": -0.667, "mean_absolute_difference_as_percent_of_the_mean_size": 0.2, "mean_absolute_difference_in_changes_between_members_as_percent_of_their_mean_size": 8.3}, "PBEsol against r²SCAN+rVV10": {"on_each_member's_sign": {"agree": 3, "disagree": 0}, "on_each_pair's_order": {"agree": 3, "disagree": 0}, "mean_difference": -24.7, "mean_absolute_difference_as_percent_of_the_mean_size": 7.3, "mean_absolute_difference_in_changes_between_members_as_percent_of_their_mean_size": 16.7}, "LDA against r²SCAN+rVV10": {"on_each_member's_sign": {"agree": 3, "disagree": 0}, "on_each_pair's_order": {"agree": 3, "disagree": 0}, "mean_difference": -9.67, "mean_absolute_difference_as_percent_of_the_mean_size": 2.9, "mean_absolute_difference_in_changes_between_members_as_percent_of_their_mean_size": 16.7}, "HSE06 against r²SCAN+rVV10": {"on_each_member's_sign": {"agree": 3, "disagree": 0}, "on_each_pair's_order": {"agree": 3, "disagree": 0}, "mean_difference": -3.33, "mean_absolute_difference_as_percent_of_the_mean_size": 1.0, "mean_absolute_difference_in_changes_between_members_as_percent_of_their_mean_size": 8.3}}}]}